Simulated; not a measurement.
{"formula": "Ca2LaSnO", "space_group": "P4/mmm", "property": "Bader charges", "method": {"name": "r²SCAN, with Bader's analysis of the density", "program": "our DFT code", "known_error": "In our tests on over 100 crystals, our DFT code's and VASP's mean charges of an element differed by 0.01 e in the median, and by about 0.3 e at most, in perchlorates, where our DFT code's match a calculation with all the electrons."}, "notes": ["A Bader charge is not an oxidation state: in a salt it's usually smaller, and in an alloy it also counts how the atoms share the space.", "Our own script averages the atoms' charges, and gives any maximum of the density on a bond between two like atoms of a non-metal or metalloid to those atoms.", "Electrons between the atoms, as in an electride, count as an atom's unless the density has a maximum there.", "The values leave out spin–orbit coupling."], "structure": {"cell": {"a": 4.868, "c": 5.016}, "sites": [["Ca", "2e", 0, 0.5, 0.5], ["La", "1a", 0, 0, 0], ["Sn", "1c", 0.5, 0.5, 0], ["O", "1b", 0, 0, 0.5]], "relaxed_in": "r²SCAN", "starting_structure": "a calculated one from the Alexandria database"}, "values": {"mean_charges_e": {"Ca": 1.3, "La": 1.28, "Sn": -2.35, "O": -1.53}, "mean_basin_volumes_Å3": {"Ca": 14.8, "La": 24.8, "Sn": 49.5, "O": 15.0}}, "ground_state": {"method": "r²SCAN", "program": "our DFT code", "energy_above_hull_meV_per_atom": 82, "magnetic_order": "none"}, "run_times": {"this_property": ["Our DFT code, r²SCAN single point with Bader charges (5 atoms, 686 k-points): 14 s on 4 vCPUs (Intel Xeon)."]}}